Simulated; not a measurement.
{"fragment": "Hf(HN(CH3)2)(N(CH3)2)3(NH)", "formula": "HfC8H26N5", "face": "HfN(100)", "about": "Part of a network of reactions for the thermal atomic layer deposition of HfN on itself. The slab was cut from the crystal at rev-vdW-DF2's lattice (a = 4.529 Å), and is 6.9 Å thick, with its lowest 50% of atoms held and Hf and N outermost. In rev-vdW-DF2 it had the lowest surface energy of 6 endings with the film's own formula, of 6 low-index faces that aren't polar, each in its smallest cell. In rev-vdW-DF2's tests of this slab with Cl, CO and an adatom, a finer k-mesh than the energies' moved an energy of adsorption by up to 0.02 eV (1.1%), a wider cell (where the site was the same) by 0.01 eV (0.6%), and more held layers by 0.07 eV (3.0%), where the percentages are of those energies' mean size. Its low work function can bring the program's warning of density in the vacuum, but 7.5 Å more vacuum moved the energies of NH₃, NH₂ and Br by at most 0.001 eV (0.1% of their binding). Vibrations are taken on a rigid slab, so by the reduced mass the stretch of a bond to one of its N, other than H's, can be a quarter or more too low.", "method": "Plane-wave PAW DFT. rev-vdW-DF2 made the structures and vibrations, from starts that learned potentials proposed, and r²SCAN+rVV10, optB88-vdW and RPBE are single points on those structures. optB88-vdW is close kin to rev-vdW-DF2, so their agreement shows little, and RPBE has no dispersion, so it binds large fragments too weakly. A star marks what is adsorbed. Each fragment is alone in its cell on a clean face, where a film that grows is crowded and rough. Energies are electronic, with no zero-point energy unless they say so. The slab is Hf60N60, with its lowest 60 atoms held, in a cell of 1.54 nm² by 27.5 Å, with a dipole correction. Its k-mesh is 2×2 shifted for structures and 3×3 shifted for energies, which are extrapolated from a Gaussian smearing of 0.2 eV. Each energy had a search for lower electronic states. rev-vdW-DF2's also tested for a magnet, and the other methods have spin only where it found one. Free molecules and solids were relaxed in rev-vdW-DF2 too, in cells and meshes of their own, and each method has one cutoff for them and the slab. Atoms count as bonded within 1.22 times the sum of their covalent radii plus 0.1 Å, and hollows of different stacking aren't told apart. Wavenumbers are with the slab held still, so by the reduced mass the stretch of a bond to one of its atoms is too low, by up to about half where that atom is much the lighter.", "search": "The learned potential PET-MAD relaxed 112 starts, which were made by docking it at random sites. It then tried 96 changes to the lowest. Another learned potential relaxed 144 more starts. DFT relaxed 2 of the proposed structures.", "known_errors": ["Against 9 binding energies of H, O and small molecules on Ru, Rh and Ir, derived from measurements, the mean absolute error was 0.33 eV (29% of the mean size) in rev-vdW-DF2, 0.49 (43%) in r²SCAN+rVV10, 0.33 (29%) in optB88-vdW and 0.29 (25%) in RPBE. In rev-vdW-DF2, all of them were too strong. RPBE's error is mostly that of NH₃ and two alkanes, which it binds too weakly or not at all. In rev-vdW-DF2, 7 differences between them of over 0.2 eV (0.61 on average) were 25% off, and 100% had the right sign. So rev-vdW-DF2 missed our pass mark (0.2 eV and 25%, with differences under 50% off and 85% right in sign). Trends between faces are barely tested. No measured case had a halogen, a precursor or a large ligand, or was on Mo or a compound.", "In all 26 whole reactions that were checked against tabulated enthalpies (of metal halides, carbonyls and RuO₄), all four methods put the way from the gaseous precursor to the film too far uphill, by a mean 1.6 to 1.9 eV a molecule (47% to 57% of the mean size). Their spread doesn't show this error, and how it's shared among the steps is unknown.", "A random 75 early fragments were searched again, about three times as hard and from another seed. In rev-vdW-DF2 that found a state over 0.1 eV lower (3% of a mean formation energy) in 6 of them, by at most 0.8 eV. The larger ones among them had had about 50 to 65 starts on PET-MAD, where later ones have 112."], "first_starts_that_became_something_else_on_PET-MAD": {"Hf(N(CH3)2)3(NH)* + HN(CH3)2*": 16}, "formation_energy_eV": {"reaction": "Hf(solid) + 8 CH4(g) + 5 NH3(g) → Hf(HN(CH3)2)(N(CH3)2)3(NH)* + 10.5 H2(g)", "rev-vdW-DF2": 0.89, "r²SCAN+rVV10": 0.86, "optB88-vdW": 0.12, "RPBE": 6.35, "range": "6.23 eV, 303% of their mean size (0.77 eV without RPBE)", "signs": "agree"}, "in_rev-vdW-DF2": {"bonded": "Hf to 4 Hf and 1 N; N to 1 Hf (×4)", "bonds_to_the_slab_Å": {"Hf1–N(s)": [2.15], "Hf1–Hf(s)": [3.16, 3.21, 3.21, 3.23], "N16–Hf(s)": [2.36], "N25–Hf(s)": [2.33], "N34–Hf(s)": [2.36], "N39–Hf(s)": [2.12]}, "own_bonds_Å": {"Hf1–N6": 2.45, "C2–N6": 1.48, "N6–C8": 1.48, "Hf1–N16": 2.47, "C12–N16": 1.46, "N16–C17": 1.47, "Hf1–N25": 2.46, "C21–N25": 1.47, "N25–C26": 1.47, "Hf1–N34": 2.34, "C30–N34": 1.47, "N34–C35": 1.47, "Hf1–N39": 2.02}, "bader_charge_e": -1.13, "bader_charges_e": {"Hf1": 2.15, "C2": 0.31, "N6": -1.01, "C8": 0.31, "C12": 0.31, "N16": -1.19, "C17": 0.3, "C21": 0.3, "N25": -1.18, "C26": 0.31, "C30": 0.3, "N34": -1.19, "C35": 0.31, "N39": -1.42}, "work_function_eV": {"clean": 2.87, "with_it": 2.08}, "d_band_centre_of_the_bonded_atoms_when_clean_eV": 1.44, "largest_move_of_a_slab_atom_Å": 0.24, "wavenumbers_cm-1": "63 65 69 80 87 99 101 126 134 136 146 157 165 172 174 193 206 208 216 223 236 240 250 260 263 265 272 287 329 330 338 358 377 394 414 426 432 466 492 507 529 541 577 629 880 894 898 907 956 997 1004 1005 1011 1047 1059 1062 1068 1077 1080 1087 1100 1110 1111 1113 1176 1177 1184 1184 1233 1352 1355 1359 1379 1383 1387 1394 1397 1403 1411 1413 1416 1420 1426 1429 1434 1438 1442 1448 1448 1451 1454 1461 1462 1485 2696 2735 2745 2798 2818 2829 2830 2834 2845 2852 2869 2885 2912 2914 2936 2972 3007 3008 3053 3061 3066 3070 3084 3179 3332 3390", "poses_and_their_eV_above_it_on_the_structures_mesh": [["Hf to 4 Hf and 1 N; N to 1 Hf (×4)", 0.0], ["Hf to 4 Hf and 1 N; N to 1 Hf (×3)", 0.36]], "structure_Å": "Hf1 0.00 0.00 2.24; C2 -0.46 0.99 5.44; H3 -0.68 0.77 6.50; H4 -1.33 1.49 4.99; H5 0.40 1.66 5.39; N6 -0.15 -0.24 4.68; H7 -0.97 -0.86 4.74; C8 0.99 -0.94 5.30; H9 1.88 -0.31 5.20; H10 0.81 -1.13 6.38; H11 1.17 -1.89 4.79; C12 -3.14 0.63 2.98; H13 -3.07 -0.43 2.77; H14 -3.17 0.77 4.08; H15 -4.14 0.98 2.61; N16 -2.05 1.38 2.35; C17 -2.31 2.77 2.73; H18 -3.38 3.02 2.53; H19 -2.14 2.97 3.80; H20 -1.69 3.48 2.16; C21 -0.25 -3.24 2.83; H22 -0.31 -3.33 3.94; H23 -0.58 -4.25 2.45; H24 0.79 -3.07 2.53; N25 -1.13 -2.18 2.32; C26 -2.46 -2.57 2.83; H27 -2.63 -3.65 2.69; H28 -2.57 -2.38 3.93; H29 -3.28 -2.05 2.32; C30 0.93 3.23 2.88; H31 0.82 3.23 3.98; H32 -0.02 3.56 2.45; H33 1.70 3.99 2.64; N34 1.33 1.92 2.35; C35 2.69 1.72 2.86; H36 3.11 0.78 2.50; H37 3.36 2.56 2.55; H38 2.71 1.72 3.97; N39 1.73 -1.04 2.20; H40 2.45 -1.35 2.85; Hf(s) -1.98 1.17 0.00; Hf(s) 1.20 1.95 -0.01; Hf(s) -1.18 -2.01 0.00; Hf(s) 1.98 -1.21 0.10; N(s) 0.00 -0.02 0.09"}, "run_times": ["a search for a fragment's poses with the learned potential PET-MAD (160 atoms): 1,724 s on 16 vCPUs (AMD EPYC).", "relaxations with a learned potential, and not DFT (160 atoms): 38 s on one shared H100.", "rev-vdW-DF2 relaxation of a slab, 3 runs (120 to 160 atoms): 125 to 1,246 s each on 16 vCPUs (AMD EPYC, Intel Xeon).", "a run of the DFT code that needed more memory, 2 runs (120 to 160 atoms): 329 to 345 s each on 16 vCPUs (AMD EPYC, Intel Xeon).", "rev-vdW-DF2 single point on a slab, with a search for lower electronic states, 2 runs (120 to 160 atoms): 1,102 to 1,232 s each on 32 vCPUs (Intel Xeon).", "r²SCAN+rVV10 single point on a slab, with a search for lower electronic states, 2 runs (120 to 160 atoms): 994 to 1,931 s each on 16 vCPUs (Intel Xeon).", "optB88-vdW single point on a slab, with a search for lower electronic states, 2 runs (120 to 160 atoms): 274 to 323 s each on 16 vCPUs (AMD EPYC, Intel Xeon).", "RPBE single point on a slab, with a search for lower electronic states, 2 runs (120 to 160 atoms): 226 to 321 s each on 16 vCPUs (AMD EPYC, Intel Xeon).", "rev-vdW-DF2 single point on a slab, with a search for lower electronic states (120 atoms): 122 s on 16 vCPUs (AMD EPYC).", "rev-vdW-DF2 force constants of an adsorbate by finite differences in the DFT code, 7 runs (160 atoms): 1,487 to 3,375 s each on 16 vCPUs (AMD EPYC, Intel Xeon)."]}